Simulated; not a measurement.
{"formula": "Cs3KCdCl6", "space_group": "R-3c", "property": "electric field gradients and quadrupole couplings", "method": {"name": "r²SCAN+rVV10", "program": "dft", "known_error": "In our tests on 74 crystals, 83 quadrupole couplings of various elements lay typically 10% from the measured ones, and within 25% four times in five, though small ones can be far off."}, "notes": ["The gradients are for atoms at rest. Vzz is the tensor's principal value of largest size. A coupling is the size of eQVzz/h, for the isotope's tabulated quadrupole moment Q (Stone, IAEA, INDC(NDS)-0833, 2021).", "The remaining notes are on the crystal's structure and ground state.", "The gap of a halide in r²SCAN+rVV10 is typically 25 to 35% too narrow, by our tests."], "values": {"sites": {"Cs": {"Vzz_1e21_V_per_m2": -4.8, "asymmetry": 0.7, "isotope": "133Cs", "quadrupole_coupling_size_MHz": 0.398, "highest_NQR_line_MHz": 0.081}, "K": {"Vzz_1e21_V_per_m2": -2.15, "asymmetry": 0.0, "isotope": "39K", "quadrupole_coupling_size_MHz": 3.14, "highest_NQR_line_MHz": 1.57}, "Cd": {"Vzz_1e21_V_per_m2": -0.89, "asymmetry": 0.0}, "Cl": {"Vzz_1e21_V_per_m2": 6.34, "asymmetry": 0.07, "Vzz_axis": "towards a neighbouring Cd", "isotope": "35Cl", "quadrupole_coupling_size_MHz": 12.5, "highest_NQR_line_MHz": 6.27}}}, "structure": {"cell": {"a": 12.933, "c": 15.226}, "sites": [["Cs", "18e", 0.3722, 0, 0.25], ["K", "6a", 0, 0, 0.25], ["Cd", "6b", 0, 0, 0], ["Cl", "36f", 0.0225, 0.1755, 0.396]], "relaxed_in": "r²SCAN+rVV10", "starting_structure": "a guess, made by putting other elements into another crystal's structure, and relaxing or resizing it with learned potentials"}, "ground_state": {"method": "r²SCAN+rVV10", "program": "dft", "energy_above_hull_meV_per_atom": 0, "magnetic_order": "none"}, "notes_on_the_results": {"notes": ["Among the atoms of Cl, Vzz lies along 6 different directions.", "By Löwdin's projections, Cl's p orbital along the axis of Vzz holds 1.82 electrons, and the two across it 1.88 each on average. These counts move charge from anions to cations, so they compare only between sites with like neighbours, and to about 0.03 electron. In our tests an imbalance of under 0.2 electron followed the gradient poorly."]}, "run_times": {"this_property": ["r²SCAN+rVV10 single point with electric field gradients (22 atoms, 54 k-points): 7 s on 16 vCPUs (AMD EPYC).", "r²SCAN+rVV10 single point (22 atoms, 54 k-points): 23 s on 16 vCPUs (Intel Xeon).", "Together these used 8.0 vCPU-minutes."]}}